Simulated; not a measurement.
{"film": "amorphous Ga–Zn oxide (Ga:Zn = 1:1)", "defect": "one added O", "series": "Added O atoms in amorphous Ga–Zn oxide (Ga:Zn = 1:1), from site to site", "method": "Plane-wave PAW DFT in our DFT code, at the one k-point (¼, ¼, ¼) and at the film's own fixed lattice. r²SCAN found the structures, with the middle of a smooth cutoff at 330 eV in the searches and then at 540 eV. HSE06, DD-PBE0 and HISS are single points at those structures, at 510 eV. DD-PBE0 has 1/ε∞ = 0.306 of exact exchange, by the film's calculated ε∞, and HISS is a double range-separated hybrid. An even number of electrons was relaxed without spin, and then tested for a lower magnetic state in r²SCAN, but in the hybrids only at a peroxide's saddles with a narrow gap. \"HSE06, relaxed\" is no single point, but has each structure converged again in HSE06. At each charge DFT relaxed starting structures about the site. Where a first round of those gave a form of the wanted sort, with an even number of electrons, a learned potential proposed more. The lowest form of that sort was taken, which needn't be the lowest in the cell. Where hops were searched, it then settled, step by step, into any lower minimum that it reaches with its charge kept, either over less than 0.2 eV or, if that minimum is no hop away, by a way no higher than its lowest hop. The film wasn't annealed about it. At −2 the added O is an oxide ion like the rest, and is taken to be the one that is left over when all O are matched to the perfect film's sites by the least movement. At 0 two O are bonded, as a peroxide. The first starts lay within about 3.5 Å of the chosen O, and were followed wherever they relaxed to. The charge −1, which has one hole within 4.2 Å of the added O, was searched from their forms. A single hole counts as trapped if two atoms have at least 0.45 of its spin in r²SCAN, by Hirshfeld's moments. r²SCAN tends to spread a hole, and to distort the film too little about it. It may find none where a hybrid would, and the hybrids' single points may bind one too weakly. That, or a missed form, would make the correlation energy U too low. So a hole was also relaxed in HSE06 directly, with the metals pushed back from one O near the defect, and the spin set there. It began from r²SCAN's lowest minimum, or from the form with no hole, and r²SCAN's starts may include its result. In \"HSE06, relaxed\", levels and comparisons between sites take the lower of the two forms, unless that hole went over 4.2 Å away. Where it's over 0.1 eV the lower, those comparisons leave out the other methods' values that involve this charge, as a film's means always do. They leave out those values in every method where HSE06's hole didn't stay at the defect, and r²SCAN's lies over 0.2 eV above one that spread or went elsewhere. A formation energy has the Fermi level at the same method's conduction edge, counts O from ½O₂ at rest, and has Kumagai and Oba's correction for a charge's images. A level (q/q′) is the Fermi level at which those charges' lowest forms tie. Unless they say otherwise, levels are counted from the same method's conduction edge in the perfect cell, with its atoms at rest, so a positive one is in the band. The valence edge is that cell's highest filled level, and a level under it means that the holes would rather be in the band. Two charges' forms may lie at different places, and what is calculated from both then includes the energy of that move. The edges are from a 2×2×2 mesh through Γ. Electrons that spread over more than a quarter of the atoms are the band's, and give no value. Atoms' charges and spins, lengths and harmonic wavenumbers are r²SCAN's, the last with all but the defect's own atoms held. A free energy adds the ideal gases, those atoms' modes and an O₂'s spin states, less the chosen O's three modes for each O of the film that those atoms include or replace, and no other change in the film's vibrations or edges. To see whether the glass itself had relaxed, each of r²SCAN's forms was undone and relaxed, which can miss a gain. A form one hop away wasn't, and may include one. It's the end of a hop that was recorded, and others may end lower. In, Ga and Zn count as bonded to O, F or N within 2.65, 2.35 and 2.5 Å, and to Cl within 0.35 more. Two anions are bonded within 2.1 Å, or 2.3 with Cl. A metal's count of O leaves out an added O₂. Its bond to O is broken or made if it passes that length by 0.15 Å on both sides. Coordinates are in Å from the middle of the defect's anions, or from the O that has most of a lone hole, as are a form's distances to the chosen site and to other forms. The film's change leaves out any atom that is added or taken out, with its bonds.", "film's_making": "The film is modelled by 8 cubic, periodic and stoichiometric cells of 162 atoms, with no surface and no hydrogen of their own. A learned potential cooled each from a melt, at 10 K/ps from 1,900 to 700 K, at no pressure. r²SCAN relaxed the cells to zero pressure, though a cube keeps a shear stress of about 1 GPa, and aged them: it put a vacancy (neutral, and +2) or a proton at each O, or a hydride beside each metal atom, relaxed, undid that and relaxed again, and kept any form that was over 0.04 eV lower with no O–O or metal–metal bond. A wider search can still find lower ones. A sputtered or ALD film isn't made so, and its structure may differ.", "known_errors": "At 30 sites of ten such defects in three compositions, r²SCAN's search was repeated with up to twice the starts and other random shakes. Of their 55 forms, 51 kept their energy within 0.05 eV. The other four differed by 0.3 to 0.5 eV (20 to 35% of r²SCAN's mean gap), two each way, so a search can miss a lower form. In cells four times as large, relaxed again in r²SCAN at the lower cutoff and with no new search, 55 formation energies moved by 0.13 eV, and 39 levels by 0.12 (root mean squares; both about 9% of that gap). Those of charged added O, of two holes and of two trapped electrons moved by up to 0.5. At the same structures, 16 r²SCAN levels differed in VASP by 0.04 eV, and 47 formation energies by 0.08 (root mean squares; 3 and 6% of that gap). From each method's conduction edge, 27 two-electron levels of added O, and of N, F or Cl in an O's place, lay on average 0.60 eV higher in r²SCAN than in the RPA with G₀W₀'s edge, and 0.42 higher in HSE06 (20 and 14% of G₀W₀'s gap). DD-PBE0's and HISS's differed from the RPA's by 2 and 4% of it (root mean squares).", "lab_check": "No energy or level of this defect in an amorphous film was compared with a measurement, so those and their trends with composition are unchecked. We found no sound measured energy of a peroxide of In, Ga or Zn. In crystals, the enthalpies of making Li₂O₂, SrO₂ and BaO₂ from their metals' oxides and O₂ were compared with measured ones, at 298 K and with r²SCAN's harmonic modes. HSE06's were too high by 0.29 eV for each added O (a root mean square; 49% of their size), which misses our bar of 0.2 eV, DD-PBE0's by 49%, HISS's by 41% and r²SCAN's by 27%. HSE06's changes between metals were off by 17% of the measured changes, within our bar of 50%. HSE06's gap of amorphous InGaZnO₄ is 21% under measured ones, and DD-PBE0's and HISS's are 8 to 9% over.", "cell": {"atoms": "Ga36 Zn36 O90", "side_Å": 12.53, "film's_density_g/cm³": 5.17}, "site": "cell 2, site 102, an O that was chosen at random, apart from its cell's others, though its defect then led to a lower form of the cell", "cell's_gap_eV": {"r²SCAN": 1.76, "HSE06": 2.99, "DD-PBE0": 4.26, "HISS": 3.95, "HSE06, relaxed": 3.01}, "calculated_static_permittivity_in_the_correction": 10.8, "charges": [{"charge": "0", "starting_structures": "51", "it_is": "a peroxide ion", "bonds": ["O–O at 1.497 Å"], "its_anions": [{"atom": "O", "its_metals_(and_how_many_O_each_has)": "Ga at 1.86 Å (4 O), Zn at 2.30 Å (4 O)", "Bader_charge_e": -0.71}, {"atom": "O", "its_metals_(and_how_many_O_each_has)": "Zn at 1.96 Å (5 O), Zn at 2.01 Å (4 O)", "Bader_charge_e": -0.7}], "from_the_chosen_site_Å": 2.89, "film's_change": {"furthest_move": "O by 0.99 Å", "move_over_0.5_Å": "2 O and 1 Ga", "bonds_broken": "2 Zn–O"}, "atoms_within_3.5_Å_xyz": "O -0.56 0.40 -0.30; O 0.56 -0.40 0.30; Ga -1.54 -1.16 -0.58; Zn 0.60 -0.37 2.26; Zn 2.51 0.03 0.11; Zn -1.92 1.39 1.25; O -1.57 -2.24 0.87; Zn 0.21 2.78 -0.72; O -1.50 0.00 2.64; O -0.64 2.78 1.07; O 2.39 1.58 -1.05; O -0.94 -2.29 -1.88; O 1.49 -0.45 -2.81; Ga -0.12 -1.19 -3.14; O 2.71 -0.68 2.00; O -3.16 -0.66 -1.19; O 0.90 1.42 3.06", "its_own_atoms'_wavenumbers_cm⁻¹": [857, 540, 460, 309, 253, 193], "formation_energy_eV": {"r²SCAN": 0.74, "HSE06": 0.95, "DD-PBE0": 0.93, "HISS": 0.93, "HSE06, relaxed": 0.93}, "to_add_for_a_free_energy_eV": {"against": "0.2 bar of O₂"}}, {"charge": "−1", "starting_structures": "8", "its_anions": [{"atom": "O", "its_metals_(and_how_many_O_each_has)": "Zn at 1.92 Å (4 O), Ga at 1.94 Å (6 O), Ga at 2.08 Å (5 O)", "Bader_charge_e": -1.03, "spin": 0.47}], "atoms_with_at_least_0.1_of_the_hole's_spin": [{"atom": "O", "its_metals_(and_how_many_O_each_has)": "Zn at 1.92 Å (4 O), Ga at 1.94 Å (6 O), Ga at 2.08 Å (5 O)", "Bader_charge_e": -1.03, "spin": 0.47, "is_the_defect's_own_atom": true}, {"atom": "O", "its_metals_(and_how_many_O_each_has)": "Ga at 1.86 Å (5 O), Zn at 1.98 Å (4 O), Ga at 2.09 Å (6 O)", "Bader_charge_e": -1.14, "spin": 0.3, "from_the_first_Å": 2.28, "is_the_defect's_own_atom": false}], "from_the_chosen_site_Å": 2.78, "film's_change": {"furthest_move": "O by 0.85 Å", "move_over_0.5_Å": "1 O", "bonds_broken": "1 Zn–O", "bonds_made": "1 Ga–O"}, "atoms_within_3.5_Å_xyz": "O 0.00 0.00 0.00; Zn -0.80 1.43 1.01; Ga 1.28 -1.16 -0.88; Ga -1.75 -0.88 -0.70; O -0.47 -2.19 -0.40; O 0.21 -0.68 -2.56; O -2.07 0.71 -1.59; O 2.65 0.32 -0.62; O -2.45 -0.75 1.04; O 1.00 2.54 0.57; O 2.00 0.28 2.14; Ga 2.49 1.45 0.81; O 2.17 -2.21 0.54; O -0.61 1.40 2.90; Ga -0.64 0.92 -3.14; Ga -1.72 -2.14 2.04; O 0.03 -2.47 2.42", "formation_energy_eV": {"r²SCAN": -0.29, "HSE06": -0.07, "DD-PBE0": -0.6, "HISS": -0.48, "HSE06, relaxed": -0.14}, "of_which_the_images'_correction_in_r²SCAN_eV": 0.14, "the_hole_as_it_relaxed_in_HSE06_directly,_with_that_method's_lengths_and_spins": {"its_anions": [{"atom": "O", "its_metals_(and_how_many_O_each_has)": "Zn at 1.94 Å (4 O), Ga at 1.95 Å (6 O)", "spin": 0.72}], "atoms_with_at_least_0.1_of_the_hole's_spin": [{"atom": "O", "its_metals_(and_how_many_O_each_has)": "Zn at 1.94 Å (4 O), Ga at 1.95 Å (6 O)", "spin": 0.72, "is_the_defect's_own_atom": true}, {"atom": "O", "its_metals_(and_how_many_O_each_has)": "Ga at 1.82 Å (4 O), Zn at 1.99 Å (4 O), Ga at 2.05 Å (6 O)", "spin": 0.16, "from_the_first_Å": 2.31, "is_the_defect's_own_atom": false}], "from_the_chosen_site_Å": 2.64, "from_the_other_charges'_forms_Å": {"0": 4.3, "−2": 0.3}, "film's_change": {"furthest_move": "O by 0.82 Å", "move_over_0.5_Å": "1 O", "bonds_broken": "1 Zn–O", "bonds_made": "1 Ga–O"}, "formation_energy_eV": {"HSE06, relaxed": -0.14}}}, {"charge": "−2", "starting_structures": "39", "it_is": "an oxide ion", "its_anions": [{"atom": "O", "its_metals_(and_how_many_O_each_has)": "Zn at 1.86 Å (4 O), Ga at 1.91 Å (6 O), Ga at 1.97 Å (5 O)", "Bader_charge_e": -1.33}], "from_the_chosen_site_Å": 2.88, "film's_change": {"furthest_move": "O by 0.90 Å", "move_over_0.5_Å": "1 O", "bonds_broken": "1 Zn–O", "bonds_made": "1 Ga–O"}, "atoms_within_3.5_Å_xyz": "O 0.00 0.00 0.00; Zn -0.73 1.28 1.14; Ga 1.18 -1.35 -0.67; Ga -1.61 -1.02 -0.50; O -0.47 -2.45 -0.28; O 0.17 -0.90 -2.44; O -2.14 0.51 -1.44; O 2.70 0.09 -0.43; O 1.10 2.45 0.76; O -2.45 -0.96 1.19; Ga 2.49 1.25 0.96; O 1.99 0.08 2.29; Ga -0.67 0.71 -2.98; Ga 0.71 3.00 -1.03; O 2.14 -2.42 0.70; O -0.74 2.45 -2.14; O -0.60 1.24 3.04; O -2.13 2.60 0.56", "its_own_atoms'_wavenumbers_cm⁻¹": [681, 462, 271], "highest_filled_Kohn–Sham_level,_where_it's_over_the_valence_edge_and_lies_at_the_defect,_from_the_conduction_edge_eV": {"r²SCAN": -1.09, "HSE06": -2.25, "DD-PBE0": -3.51, "HISS": -3.2, "HSE06, relaxed": -2.27}, "formation_energy_eV": {"r²SCAN": -1.4, "HSE06": -1.68, "DD-PBE0": -2.77, "HISS": -2.61, "HSE06, relaxed": -1.72}, "of_which_the_images'_correction_in_r²SCAN_eV": 0.55, "to_add_for_a_free_energy_eV": {"against": "0.2 bar of O₂", "100 °C": 0.39, "250 °C": 0.54}}], "between_the_charges'_forms_in_r²SCAN_Å": {"0 and −1": 4.4, "0 and −2": 4.3, "−1 and −2": 0.3}, "levels_from_the_conduction_edge_eV": {"(0/−2)": {"r²SCAN": -1.07, "HSE06": -1.31, "DD-PBE0": -1.85, "HISS": -1.77, "HSE06, relaxed": -1.32}, "(0/−1)": {"r²SCAN": -1.03, "HSE06": -1.02, "DD-PBE0": -1.53, "HISS": -1.41, "HSE06, relaxed": -1.07}, "(−1/−2)": {"r²SCAN": -1.11, "HSE06": -1.61, "DD-PBE0": -2.18, "HISS": -2.13, "HSE06, relaxed": -1.57}}, "those_levels_over_the_valence_edge_eV": {"(0/−2)": {"r²SCAN": 0.69, "HSE06": 1.67, "DD-PBE0": 2.41, "HISS": 2.18, "HSE06, relaxed": 1.69}, "(0/−1)": {"r²SCAN": 0.73, "HSE06": 1.97, "DD-PBE0": 2.73, "HISS": 2.54, "HSE06, relaxed": 1.94}, "(−1/−2)": {"r²SCAN": 0.65, "HSE06": 1.38, "DD-PBE0": 2.08, "HISS": 1.82, "HSE06, relaxed": 1.43}}, "correlation_energy_U,_the_second_electron's_level_less_the_first's_eV": {"r²SCAN": -0.08, "HSE06": -0.59, "DD-PBE0": -0.65, "HISS": -0.73, "HSE06, relaxed": -0.5}, "stablest_of_these_charges_at_the_conduction_edge,_before_any_hop": {"r²SCAN": "−2", "HSE06": "−2", "DD-PBE0": "−2", "HISS": "−2", "HSE06, relaxed": "−2"}, "those_methods_agree_on_it": true, "notes": ["Adding this defect and undoing it lowered the cell by 0.35 eV in r²SCAN, so the search began again from the lower cell, in which the chosen O may have moved, and all values are counted from that."], "note_on_the_runs": "A run of rough relaxations has up to four, with the time of all and the steps of the longest.", "run_times": ["rough r²SCAN relaxations of a search, in our DFT code, 103 runs (162 to 163 atoms): 75 to 1,572 s each on 4 vCPUs (AMD EPYC, AMD EPYC 9755, Intel Xeon).", "relaxations with a learned potential, and not DFT, 6 runs (163 atoms): 5 to 8 s each on one shared H100.", "r²SCAN relaxation and single point, in our DFT code, 10 runs (162 to 163 atoms): 152 to 504 s each on 8 vCPUs (AMD EPYC, AMD EPYC 9755, Intel Xeon).", "single points in HSE06, DD-PBE0, HISS, with the search for lower states, in our DFT code, 7 runs (162 to 163 atoms): 38 to 119 s each on one H100.", "HSE06 relaxation and single point, in our DFT code, 9 runs (162 to 163 atoms): 20 to 59 s each on one H100.", "r²SCAN force constants by finite differences, in our DFT code, 6 runs (162 to 163 atoms): 163 to 419 s each on 8 vCPUs (AMD EPYC, Intel Xeon).", "the molecule O₂ in each method, in our DFT code (2 atoms): 79 s on one H200.", "single points in r²SCAN, HSE06, DD-PBE0, HISS, with the search for lower states, in our DFT code (162 atoms): 121 s on one H100.", "single points in HSE06, with the search for lower states, in our DFT code (162 atoms): 38 s on one H100."]}